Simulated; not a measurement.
{"formula": "Zr2Al", "space_group": "P6_3/mmc", "property": "phonon spectrum", "method": {"name": "harmonic phonons by finite displacements in r²SCAN", "program": "The DFT code for the forces and phonopy 4.13 for the interpolation, with our own scripts for the force constants and sums", "known_error": "In our tests on crystals that r²SCAN makes metals without moments, the entropy at 298 K was typically 2% from the measured one and at worst 13% too low (13 crystals), the highest optical frequency at Γ, without any longitudinal shift, typically 4% and at worst 14% (14), and the zone's boundary wasn't tested."}, "notes": ["The force constants are from frozen waves at 8 distinct wavevectors, on a superlattice that is at least 11 Å across.", "The electrons are smeared by 0.15 eV, which weakens any anomaly that comes from the Fermi surface.", "The sums over the modes are given whether or not the crystal survives to each temperature, and leave out anharmonicity, thermal expansion and the electrons' part.", "The k-points can move a metal's low modes far: in our tests a denser mesh raised one by half in one metal, and made a large imaginary one real in another.", "An instability that the Fermi surface causes between the calculated wavevectors could be missed, as could a weak one to a uniform strain.", "The Debye temperature is that of a Debye spectrum with the same mean frequency, and can lie far from the usual one, which rests on the sound waves.", "The dispersion's lines are in the reciprocal axes of the conventional cell, and run from Γ up to the wave that doubles the primitive cell. A point with * is interpolated, which is least sure for the lowest branches, and can make a real mode imaginary."], "caution": "The crystal's structure or ground state is in some doubt; see the notes after the results.", "structure": {"cell": {"a": 4.899, "c": 5.937}, "sites": [["Zr", "2a", 0, 0, 0], ["Zr", "2c", "1/3", "2/3", 0.25], ["Al", "2d", "1/3", "2/3", 0.75]], "relaxed_in": "r²SCAN", "starting_structure": "a calculated one from the Materials Project"}, "values": {"has_imaginary_modes": false, "highest_frequency_cm-1": 304, "optical_frequencies_at_gamma_cm-1": [112, 131, 131, 134, 134, 153, 170, 170, 194, 277, 285, 293, 293, 302, 302], "frequencies_at_zone_boundary_cm-1": {"A": [85, 85, 85, 85, 137, 137, 154, 154, 154, 154, 186, 186, 258, 258, 295, 295, 295, 295], "L": [87, 87, 108, 108, 124, 124, 137, 137, 163, 163, 197, 197, 254, 254, 287, 287, 295, 295], "M": [89, 93, 98, 108, 111, 124, 128, 133, 135, 157, 168, 198, 276, 280, 280, 286, 295, 297]}, "dispersion_cm-1": {"(ζ, 0, 0)": {"ζ = 0": [0, 0, 0, 112, 131, 131, 134, 134, 153, 171, 171, 194, 277, 285, 293, 293, 302, 302], "ζ = 1/8*": [30, 32, 54, 111, 128, 130, 132, 134, 154, 167, 168, 189, 276, 284, 292, 294, 300, 302], "ζ = 1/4*": [57, 62, 97, 106, 116, 126, 130, 133, 156, 162, 171, 177, 275, 283, 288, 295, 295, 301], "ζ = 3/8*": [82, 87, 96, 102, 120, 126, 129, 130, 143, 163, 166, 188, 275, 281, 283, 289, 295, 299], "ζ = 1/2": [89, 93, 98, 108, 111, 124, 128, 133, 135, 157, 168, 198, 276, 280, 280, 286, 295, 297]}, "(ζ, ζ, 0)": {"ζ = 0": [0, 0, 0, 112, 131, 131, 134, 134, 153, 171, 171, 194, 277, 285, 293, 293, 302, 302], "ζ = 1/6": [55, 71, 104, 109, 110, 129, 131, 132, 160, 163, 170, 172, 275, 283, 286, 292, 296, 302], "ζ = 1/4*": [53, 96, 100, 107, 114, 129, 129, 132, 155, 167, 171, 185, 277, 281, 282, 282, 297, 302], "ζ = 1/3": [47, 102, 102, 115, 115, 116, 133, 133, 145, 178, 182, 182, 279, 279, 280, 280, 297, 304], "ζ = 1/2": [89, 93, 98, 108, 111, 124, 128, 133, 135, 157, 168, 198, 276, 280, 280, 286, 295, 297]}, "(0, 0, ζ)": {"ζ = 0": [0, 0, 0, 112, 131, 131, 134, 134, 153, 171, 171, 194, 277, 285, 293, 293, 302, 302], "ζ = 1/8*": [23, 23, 44, 117, 125, 125, 138, 138, 156, 169, 169, 195, 274, 282, 293, 293, 301, 301], "ζ = 1/4*": [45, 45, 85, 115, 115, 130, 143, 143, 162, 165, 165, 197, 266, 275, 293, 293, 299, 299], "ζ = 3/8*": [66, 66, 101, 101, 117, 141, 148, 148, 160, 160, 173, 196, 259, 265, 294, 294, 297, 297], "ζ = 1/2": [85, 85, 85, 85, 137, 137, 154, 154, 154, 154, 186, 186, 258, 258, 295, 295, 295, 295]}}, "density_of_states": {"bin_width_cm-1": 20, "percent_of_modes": [0, 0, 1, 3, 9, 12, 13, 12, 7, 8, 0, 0, 3, 7, 21, 2]}, "mean_frequency_cm-1": 182, "mean_frequency_by_element_cm-1": {"Zr": 143, "Al": 261}, "debye_temperature_of_the_mean_frequency_K": 349, "widest_gap_cm-1": 54, "branch_groups": [{"branches": 12, "range_cm-1": [0, 199], "kinetic_energy_percent": {"Zr": 93}}, {"branches": 6, "range_cm-1": [253, 304], "kinetic_energy_percent": {"Al": 85, "Zr": 15}}], "zero_point_energy_meV_per_atom": 33.9, "vibrational_free_energy_meV_per_atom": {"50 K": 34, "100 K": 30, "200 K": 13, "298 K": -15, "600 K": -143, "1000 K": -371}, "vibrational_entropy_J_per_K_mol_atoms": {"50 K": 2.6, "100 K": 9.9, "200 K": 22.7, "298 K": 31.6, "600 K": 48.3, "1000 K": 60.9}, "isochoric_heat_capacity_J_per_K_mol_atoms": {"50 K": 6.3, "100 K": 14.8, "200 K": 21.3, "298 K": 23.2, "600 K": 24.5, "1000 K": 24.8}, "isochoric_specific_heat_at_298_K_J_per_g_K": 0.332, "mean_on_site_force_constant_N_per_m": {"Zr": 125, "Al": 114}, "rms_displacement_along_one_axis_at_298_K_Å": {"Zr": 0.078, "Al": 0.083}, "rms_displacement_along_one_axis_at_0_K_Å": {"Zr": 0.038, "Al": 0.052}, "rms_displacement_by_axis_at_298_K_Å": {"Zr": {"c": 0.074, "perpendicular to c": 0.08}, "Al": {"c": 0.082, "perpendicular to c": 0.083}}}, "ground_state": {"method": "r²SCAN", "program": "dft", "energy_above_hull_meV_per_atom": 11, "magnetic_order": "none"}, "notes_on_the_results": {"notes": ["The zone's boundary is listed only where a wave doubles the cell. The softest mode there has 88% of its kinetic energy on Zr and 12% on Al, and moves the atoms mostly perpendicular to c.", "The remaining notes are on the crystal's structure and ground state.", "Learned potentials relaxed some other structures of this formula and put them higher, and DFT didn't calculate them, so one may still be lower."]}, "run_times": {"this_property": ["r²SCAN single point (6 atoms, 1,080 k-points): 15 s on 4 vCPUs (AMD EPYC).", "r²SCAN single point, 26 runs: from 24 s (6 atoms, 1,080 k-points) to 3.6 min (36 atoms, 180 k-points) on 16 vCPUs, summing to 34 min.", "phonopy, phonon spectrum and thermal properties from given force constants (6 atoms): 2 s on 4 vCPUs (AMD EPYC).", "phonopy, phonon density of states from given force constants (6 atoms): 2 s on 4 vCPUs (AMD EPYC).", "phonopy, phonon dispersion from given force constants (6 atoms): 2 s on 4 vCPUs (AMD EPYC).", "Together these used 9.1 vCPU-hours."]}}